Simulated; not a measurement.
{"formula": "Pd6AlTe", "space_group": "P4/mmm", "property": "electric field gradients and quadrupole couplings", "method": {"name": "r²SCAN", "program": "our DFT code", "known_error": "In our tests on 74 crystals, 83 quadrupole couplings of various elements lay typically 10% from the measured ones, and within 25% four times in five, though small ones can be far off."}, "notes": ["The gradients are for atoms at rest. Vzz is the tensor's principal value of largest size. A coupling is the size of eQVzz/h, for the isotope's tabulated quadrupole moment Q (Stone, IAEA, INDC(NDS)-0833, 2021). A site's number counts its element's sites in the structure's order.", "Spin–orbit coupling is left out, which can move the gradients at and beside Te. In our tests it moved some heavy elements' by next to nothing, and Bi's in Bi₂Se₃ by over half."], "caution": "Some of these results are doubtful; see the notes after them.", "values": {"sites": {"Pd1": {"Vzz_1e21_V_per_m2": -5.27, "asymmetry": 0.0, "isotope": "105Pd", "quadrupole_coupling_size_MHz": 84.0, "highest_NQR_line_MHz": 25.2}, "Pd2": {"Vzz_1e21_V_per_m2": -7.55, "asymmetry": 0.0, "isotope": "105Pd", "quadrupole_coupling_size_MHz": 120, "highest_NQR_line_MHz": 36.1}, "Pd3": {"Vzz_1e21_V_per_m2": -7.41, "asymmetry": 0.04, "isotope": "105Pd", "quadrupole_coupling_size_MHz": 118, "highest_NQR_line_MHz": 35.5}, "Al": {"Vzz_1e21_V_per_m2": -0.19, "asymmetry": 0.0, "Vzz_axis": "along c", "isotope": "27Al", "quadrupole_coupling_size_MHz": 0.665, "highest_NQR_line_MHz": 0.2}, "Te": {"Vzz_1e21_V_per_m2": 14.4, "asymmetry": 0.0}}}, "structure": {"cell": {"a": 3.964, "c": 7.945}, "sites": [["Pd", "1a", 0, 0, 0], ["Pd", "1b", 0, 0, 0.5], ["Pd", "4i", 0, 0.5, 0.2354], ["Al", "1c", 0.5, 0.5, 0], ["Te", "1d", 0.5, 0.5, 0.5]], "relaxed_in": "r²SCAN", "starting_structure": "a calculated one from the Alexandria database"}, "ground_state": {"method": "r²SCAN", "program": "our DFT code", "energy_above_hull_meV_per_atom": 64, "magnetic_order": "none"}, "notes_on_the_results": {"notes": ["By Löwdin's projections, Al's p orbital along the axis of Vzz holds 0.68 electrons, and the two across it 0.67 each on average. These counts move charge from anions to cations, so they compare only between sites with like neighbours, and to about 0.03 electron. In our tests an imbalance of under 0.2 electron followed the gradient poorly.", "The gradient at Pd1, Pd2 and Pd3 is what is left of large parts that cancel. In our repeats of gradients over 0.3 × 10²¹ V/m² that passed our other checks, our DFT code's and VASP's sizes differed by over a quarter at 3 of 36 sites of Pd and 12 of 55 of Pt.", "At Pd1, Pd2, Pd3 and Te, a coarser mesh of k-points may change the gradient by up to a quarter, or by 0.04 × 10²¹ V/m² where it is small."]}, "run_times": {"this_property": ["Our DFT code, r²SCAN single point with electric field gradients (8 atoms, 3,150 k-points): 13 s on 16 vCPUs (AMD EPYC).", "Our DFT code, r²SCAN single point with electric field gradients (8 atoms, 1,536 k-points): 28 s on 4 vCPUs (AMD EPYC).", "Our DFT code, r²SCAN single point (8 atoms, 810 k-points): 24 s on 4 vCPUs (AMD EPYC).", "Together these used 6.9 vCPU-minutes."]}}